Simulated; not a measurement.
{"formula": "Ba3Cu3Sc3InO12", "space_group": "I222", "property": "orbital make-up of the electronic states", "method": {"name": "r²SCAN+U (U = 3 eV on Cu), with Löwdin's projections of the states", "program": "our DFT code", "known_error": "In our tests on eleven compounds of Cr to Ni, VASP's U, which acts on other orbitals than our DFT code's, gave the d states 1 to 9 points more of the valence edge, in one made the lowest empty state another band's, and moved the d states' centre up by up to 0.4 eV and the anion's p down by up to 0.6 in the five where those were compared, while another choice of orbitals often changes a share by 10 to 60% of itself."}, "notes": ["Our DFT code projects the states on free atoms' orbitals, made orthogonal by Löwdin's method, and our own script averages over energy, so counts and shares are approximate.", "A shell's centre is the mean energy of the middle 80% of its filled states, over all its element's atoms, and its marks are the means around their 10% and 90% points. Its count includes its share of the bonds, so a formally empty shell has one too.", "What a shell has below the lowest energy that is counted, as in the 2s bands of N, O and F, is left out, so its count can be short.", "Energies are from the valence-band top, and states are counted down to −12 eV, or −17 for Ba 5p and In 5s. A shell may have gaps between its marks, so its centre is a mean and needn't be a level. Weight in a distant band can pull a mark far out, and the centre too.", "The U lowers the filled states of the shell that it acts on and raises the empty ones, so these figures depend on its size.", "The shares of the highest filled and the lowest empty state are means over any states that are degenerate with them. Those within 0.3 eV can differ, since a flatter band nearby can outweigh that state.", "The rest of the states lies in shells that aren't named, such as most elements' outer s, or in no orbital, as between the atoms. Most metals' empty p shells aren't projected on, so their neighbours' counts and shares take in part of that weight.", "The empty d shell of Ba is projected on for the shares, and not for the counts.", "The d shells of Ba and Sc are wide enough to take in part of the neighbours' states, so their weight in the filled states can be too high.", "These states are calculated without spin–orbit coupling, which would split Ba 5p and In 5p.", "The remaining notes are on the crystal's structure and ground state.", "In our tests on ten oxides and oxychlorides of divalent Cu, the gap in r²SCAN with a U missed measured ones by 0.4 eV on average, and was from 1.0 too narrow to 0.4 too wide.", "r²SCAN+U can choose the wrong magnetic order, or give one to a crystal that really has none."], "caution": "The crystal's structure or ground state is in some doubt; see the notes after the results.", "values": {"filled_shells": {"Ba 5p": {"electrons_per_atom": 5.9, "centre_eV": -11.46, "lower_mark_eV": -11.7, "upper_mark_eV": -10.8}, "Cu 3d": {"electrons_per_atom": 9.3, "centre_eV": -4.01, "lower_mark_eV": -5.7, "upper_mark_eV": -2.0}, "Sc 3d": {"electrons_per_atom": 1.3, "centre_eV": -2.76, "lower_mark_eV": -5.0, "upper_mark_eV": -1.5}, "In 5s": {"electrons_per_atom": 0.5, "centre_eV": -5.14, "lower_mark_eV": -6.4, "upper_mark_eV": -3.8}, "In 5p": {"electrons_per_atom": 0.8, "centre_eV": -3.49, "lower_mark_eV": -6.9, "upper_mark_eV": -1.9}, "O 2p": {"electrons_per_atom": 5.1, "centre_eV": -2.33, "lower_mark_eV": -4.8, "upper_mark_eV": -0.9}}, "shares_within_0.3_eV_of_the_valence_band_top_percent": {"O 2p": 75, "Cu 3d": 20, "Ba 5d": 2, "the rest": 3}, "shares_within_0.3_eV_of_the_conduction_band_bottom_percent": {"Cu 3d": 54, "O 2p": 34, "Ba 5d": 4, "Sc 3d": 1, "the rest": 6}, "shares_of_the_highest_filled_state_percent": {"O 2p": 80, "Cu 3d": 17, "Ba 5d": 1, "the rest": 2}, "shares_of_the_lowest_empty_state_percent": {"Cu 3d": 52, "O 2p": 27, "Ba 5d": 5, "Sc 3d": 1, "the rest": 15}, "other_spins_edge_below_the_valence_band_top_eV": 0.69, "other_spins_edge_above_the_conduction_band_bottom_eV": 1.58, "top_and_bottom_have_opposite_spins": true}, "structure": {"cell": {"a": 8.42, "b": 11.94, "c": 12.009}, "sites": [["Ba", "4e", 0.2517, 0, 0], ["Ba", "8k", 0.2493, 0.223, 0.2786], ["Cu", "2c", 0, 0, 0.5], ["Cu", "2d", 0, 0.5, 0], ["Cu", "8k", 0.2481, 0.106, 0.6033], ["Sc", "4g", 0, 0.2403, 0], ["Sc", "4h", 0.5, 0.2431, 0], ["Sc", "4i", 0, 0, 0.2415], ["In", "4j", 0, 0.5, 0.2577], ["O", "8k", 0.0008, 0.1274, 0.1275], ["O", "8k", 0.0019, 0.3686, 0.3745], ["O", "8k", 0.0181, 0.1154, 0.6151], ["O", "8k", 0.0214, 0.3841, 0.1138], ["O", "8k", 0.2461, 0.0031, 0.7334], ["O", "8k", 0.2493, 0.264, 0.0009]], "relaxed_in": "r²SCAN+U (U = 3 eV on Cu)", "starting_structure": "a calculated one from the Materials Project"}, "ground_state": {"method": "r²SCAN+U", "program": "our DFT code", "energy_above_hull_meV_per_atom": 0, "magnetic_order": "ferromagnetic", "kind_of_order_is_decided_in_this_method": false}, "notes_on_the_results": {"notes": ["The highest energy at which Ba 5p holds most of the states is −11.15 eV, and the next band begins 4.60 eV above that.", "The remaining notes are on the crystal's structure and ground state.", "The magnetic order is undecided, since the lowest states are too close to rank with confidence.", "The gap depends on the order: in r²SCAN+U and on the same k-points, another state, with opposed spins and no net moment, has a gap that is 0.16 eV wider.", "The electrons with a U may settle in several states, and this is the lowest that a search found in this cell."]}, "run_times": {"this_property": ["Our DFT code, r²SCAN+U single point with density of states, 2 runs (44 atoms, 4×4×4 k-mesh, 8×8×8 k-mesh for the density of states, spin-polarised): 11 to 13 min each on 16 vCPUs (AMD EPYC).", "Of these, the runs added for the analysis of the shells (methods run: r²SCAN+U) used 3.0 vCPU-hours.", "Of these, the runs added for the analysis of the band edges (methods run: r²SCAN+U) used 3.4 vCPU-hours.", "A calculation may also rest on runs that weren't added for it."]}}